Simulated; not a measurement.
{"formula": "Gd2MgTiO6", "space_group": "P2_1/c", "property": "magnetic ground state among collinear orders", "method": {"name": "r²SCAN", "program": "dft", "known_error": "On compounds whose moments are Gd's in our tests, it told rightly whether a magnet has a net moment or is an antiferromagnet in 74 of 88, and gave a net moment to 14 of the 68 antiferromagnets. Its competing phases and elements may have used any of our builds. Put on one zero, their energies agreed within 0.13 meV per atom in nine of ten, but about one magnetic run in fifty ended in another state."}, "notes": ["The moments are spins alone, and a site's is that within a sphere whose radius is about 0.4 of its atom's shortest bond.", "In a wide-gap oxide of Ti, V, Nb, Ta, Mo or W, the gap in r²SCAN is typically 0 to 15% below the measured edge of absorption, by our tests."], "caution": "Some of these results are doubtful; see the notes after them.", "values": {"magnetic_order": "antiferromagnetic", "kind_of_order_is_decided_in_this_method": true, "net_moment_μB_per_formula_unit": 0.0, "site_moments_μB": {"Gd": [6.85, -6.85]}, "list_of_orders": [{"order": "the ground state's order (spins opposed in all of the Gd–Gd pairs at 3.76 Å, all at 3.89 Å, all at 3.93 Å and none at 5.14 Å)", "energy_meV_per_magnetic_atom": -1.9}, {"order": "spins opposed in half of the Gd–Gd pairs at 3.76 Å, all at 3.89 Å, all at 3.93 Å and half at 5.14 Å", "energy_meV_per_magnetic_atom": -1.2}, {"order": "spins opposed in all of the Gd–Gd pairs at 3.76 Å, none at 3.89 Å, none at 3.93 Å and all at 5.14 Å", "energy_meV_per_magnetic_atom": -1.2}, {"order": "spins opposed in all of the Gd–Gd pairs at 3.76 Å, none at 3.89 Å, all at 3.93 Å and half at 5.14 Å", "energy_meV_per_magnetic_atom": -1.2}, {"order": "parallel spins", "energy_meV_per_magnetic_atom": 0}]}, "structure": {"cell": {"a": 5.354, "b": 5.606, "c": 9.35, "beta": 124.75}, "sites": [["Gd", "4e", 0.2332, 0.0617, 0.7487], ["Mg", "2a", 0, 0, 0], ["Ti", "2d", 0.5, 0, 0.5], ["O", "4e", 0.1529, 0.1915, 0.4482], ["O", "4e", 0.2543, 0.707, 0.4436], ["O", "4e", 0.3605, 0.0359, 0.2566]], "relaxed_in": "r²SCAN", "starting_structure": "a calculated one from the Open Quantum Materials Database"}, "ground_state": {"method": "r²SCAN", "program": "dft", "energy_above_hull_meV_per_atom": 0}, "notes_on_the_results": {"notes": ["By their coarse meshes of k-points, the list's energies can be several meV off.", "Spins are opposed in all of the Gd–Gd pairs at 3.76 Å and in all at 3.89 Å. The spins form alternating (011) layers, 2.3 Å apart. The pairs that O bridges at over 140° are Gd–O–Gd at 5.14 Å (156 to 157°), all parallel.", "This is the lowest state found from 13 collinear starts. The list's distances and energies, per Gd, are from rougher runs with fewer k-points, on the structure relaxed from parallel spins. With the full k-points, and relaxed only where that promised a gain, this state lies 1.9 meV per Gd below parallel spins. Relaxing this order promised next to no gain, so its structure is the one to which the parallel start relaxed. The list leaves out further states, from −1.1 up."]}}